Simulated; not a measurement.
{"formula": "BeCN2", "space_group": "I-4m2", "property": "dielectric response", "method": {"name": "r²SCAN perturbation theory, at 0 K", "program": "dft", "known_error": "In our tests against measurements, in r²SCAN, electronic permittivities of main-group and closed-shell compounds were typically 4% too high (65 crystals), and static ones under 20 were 4% off (85, mostly measured at room temperature)."}, "notes": ["The indices and the reflectance, at normal incidence, hold well below the gap and above the vibrations, and the polarisability is by Clausius and Mossotti's relation. A single permittivity is a mean over directions, and the single index and the reflectance follow from the mean electronic permittivity. The principal indices are listed lowest first, and the birefringence is their spread.", "Tensors have x along a and y in the plane of a and b, and a Born tensor is that of the atom at its site's listed position, with a row for each direction of the field.", "The listed frequencies are harmonic, at Γ and transverse, with each degenerate set given once. Stability away from Γ wasn't calculated.", "The static permittivity is for a cell that keeps its shape, so it leaves out any part from a piezoelectric strain.", "The remaining notes are on the crystal's structure and ground state.", "The gap in r²SCAN is typically 20 to 30% too narrow, by our tests."], "caution": "Some of these results are doubtful; see the notes after them.", "structure": {"cell": {"a": 2.97, "c": 8.571}, "sites": [["Be", "2a", 0, 0, 0], ["C", "2c", 0, 0.5, 0.25], ["N", "4f", 0, 0.5, 0.1076]], "relaxed_in": "r²SCAN", "starting_structure": "a calculated one from the Alexandria database"}, "values": {"static_permittivity": 6.4, "electronic_permittivity": 3.49, "ionic_permittivity": 2.91, "refractive_index": 1.87, "principal_refractive_indices": [1.627, 1.627, 2.275], "birefringence": 0.648, "reflectance_below_the_gap": 0.092, "electronic_polarisability_Å3_per_formula_unit": 4.09, "static_permittivity_tensor": [[4.41, 0, 0], [0, 4.41, 0], [0, 0, 10.4]], "electronic_permittivity_tensor": [[2.65, 0, 0], [0, 2.65, 0], [0, 0, 5.18]], "born_charges_e": [{"site": "Be", "mean": 2.18, "tensor": [[1.82, 0, 0], [0, 1.82, 0], [0, 0, 2.9]]}, {"site": "C", "mean": 1.49, "tensor": [[0.18, 0, 0], [0, 0.18, 0], [0, 0, 4.13]]}, {"site": "N", "mean": -1.84, "tensor": [[-0.72, 0, 0], [0, -1.27, 0], [0, 0, -3.51]]}], "infrared_active_frequencies_cm-1": [368, 536, 673, 727, 2151], "permittivity_that_each_adds": [0.05, 0.61, 1.5, 0.51, 0.24], "other_optical_frequencies_cm-1": [1376], "highest_polar_longitudinal_frequency_cm-1": 2307}, "ground_state": {"method": "r²SCAN", "program": "dft", "energy_above_hull_meV_per_atom": 57, "magnetic_order": "none"}, "notes_on_the_results": {"notes": ["The k-mesh may be coarse for the vibrations. It wasn't refined further, since a small error in their forces would change the static permittivity by under 4%.", "Of the 2.91 that the ions add to the mean permittivity, 1.50 comes from the vibration at 673 cm⁻¹ (kinetic energy 81% Be and 17% N), 0.61 from that at 536 cm⁻¹ (57% Be and 40% C) and 0.51 from that at 727 cm⁻¹ (45% N, 36% C and 19% Be). The polar vibrations' mean frequency, weighted by what each adds and taken over inverse squares, is 666 cm⁻¹. That leaves out those under 536 cm⁻¹, which together add only 0.05.", "The lowest optical vibration's kinetic energy is 95% N, and the highest one's 73% C and 26% N.", "The remaining notes are on the crystal's structure and ground state.", "The crystal lies 57 meV per atom above another structure of this formula, one from our own calculations in space group Cmc2_1."]}, "run_times": {"this_property": ["r²SCAN DFPT Γ-point phonons, permittivity and Born charges with their ground state (4 atoms, 243 k-points, further k-points of its own for the field's response): 11 s on 4 vCPUs (AMD EPYC)."]}}